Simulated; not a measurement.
{"formula": "Mg4CdS5", "space_group": "I-4m2", "property": "point defect", "of": {"defect": "Cd on S's site", "site": ["S", "4f", 0, 0.5, 0.054]}, "method": {"name": "HSE06 supercell at one k-point, with the atoms held where r²SCAN left them after a search in PBEsol, and corrected for its size", "program": "VASP 6.6.1, with our DFT code for the band gap and the permittivities, and pydefect 0.10.1 for the correction", "known_error": "This sort of defect wasn't checked systematically, but donors' levels deeper than 0.1 eV were 0.3 eV from measured ones on average, and anion vacancies' 0.5 eV."}, "notes": ["The remaining notes are on the crystal's structure and ground state.", "The gap in r²SCAN is typically 20 to 30% too narrow, by our tests."], "caution": "Some of these results are doubtful; see the notes after them.", "structure": {"cell": {"a": 4.037, "c": 28.479}, "sites": [["Mg", "4e", 0, 0, 0.2009], ["Mg", "4e", 0, 0, 0.3974], ["Cd", "2a", 0, 0, 0], ["S", "2c", 0, 0.5, 0.25], ["S", "4f", 0, 0.5, 0.054], ["S", "4f", 0, 0.5, 0.6518]], "relaxed_in": "r²SCAN", "starting_structure": "a calculated one, made by putting other elements into a structure from the Materials Project or the Crystallography Open Database and relaxing it with the learned potential PET-OMat"}, "values": {"host_band_gap_eV": 3.74, "stable_charges": [3, 2, 1, 0, -1], "transition_levels": [{"charges": "+3/+2", "above_valence_band_eV": 0.25, "below_conduction_band_eV": 3.49}, {"charges": "+2/+1", "above_valence_band_eV": 2.25, "below_conduction_band_eV": 1.49}, {"charges": "+1/0", "above_valence_band_eV": 2.51, "below_conduction_band_eV": 1.23}, {"charges": "0/-1", "above_valence_band_eV": 3.66, "below_conduction_band_eV": 0.08}]}, "ground_state": {"method": "r²SCAN", "program": "our DFT code", "energy_above_hull_meV_per_atom": 27, "magnetic_order": "none"}, "notes_on_the_results": {"notes": ["Charges from +4 to −4 were calculated, in a supercell of 90 atoms whose images lie 12.1 Å apart. There, at one mean-value k-point, away from Γ, VASP relaxed 31 defect structures with PBEsol, and then, with r²SCAN, the best at each charge that the defect held. A relaxation stops, often at its first step in the second functional, once it is predicted to gain under 4 meV more in the first or 8 meV in the second, and that gain is counted. One that runs out of steps may have up to 50 meV left. The size correction (after Kumagai and Oba) uses a static permittivity of 6.7 to 6.8 by axis. Of three sites it is on the one that is lowest at a charge of −4, by 1.34 and 1.36 eV in PBEsol. Its other charges were started only there, and on another site its levels may differ.", "VASP then ran HSE06 on seven of the defect's structures and on the perfect cell, with the atoms held. Those are the states that were stable in r²SCAN or might become so, and the hybrid hasn't tested any other charge. The valence-band top is the perfect cell's highest level, moved by r²SCAN's step from its k-point to the true top, and the gap of 3.7 eV is HSE06's by our DFT code.", "As the Fermi level rises through the gap, the defect's charge goes from +3 to +2, then +1, then 0, then −1. (+3/+2) lies 0.25 eV above the valence-band top and 3.49 eV below the conduction-band bottom. (+2/+1) lies 2.25 eV above the valence-band top and 1.49 eV below the conduction-band bottom. (+1/0) lies 2.51 eV above the valence-band top and 1.23 eV below the conduction-band bottom. (0/−1) lies 3.66 eV above the valence-band top and 0.08 eV below the conduction-band bottom.", "Counting from the valence-band top, the study from r²SCAN's energies, in the same gap, has (+3/+2) at 0.17 eV; (+2/+1) at 2.20 eV; (+1/0) at 2.46 eV; (0/−1) at 3.58 eV.", "At a charge of −1, with one unpaired electron and 30% of the atoms' spin on one Cd, it has 2 Mg at 2.62 Å and 2 Cd at 2.73 Å, where S had 2 Mg at 2.45 Å and 2 Cd at 2.54 Å, and lies 0.5 Å off the site. At a charge of 0, it has 2 Mg at 2.76 Å and 2 Cd at 2.83 Å, where S had 2 Mg at 2.45 Å and 2 Cd at 2.54 Å, and lies 0.5 Å off the site. At a charge of +1, with one unpaired electron and 43% of the atoms' spin on two Cd, it has 2 Cd at 2.85 to 2.88 Å and 2 Mg at 2.89 to 2.92 Å, where S had 2 Mg at 2.45 Å and 2 Cd at 2.54 Å. At a charge of +2, it has 3 S at 2.82 to 2.95 Å, 2 Cd at 2.83 Å and 1 Mg at 2.92 Å, where S had 2 Mg at 2.45 Å and 2 Cd at 2.54 Å (of which 1 Mg is now 4.54 Å away), and lies 1.7 Å off the site. At a charge of +3, with one unpaired electron and 42% of the atoms' spin on one Cd, it has 3 S at 2.65 to 2.68 Å, 2 Cd at 3.04 Å and 1 Mg at 3.22 Å, where S had 2 Mg at 2.45 Å and 2 Cd at 2.54 Å (of which 1 Mg is now 5.05 Å away), and lies 2.1 Å off the site.", "That near the valence-band top, and at so high a charge, (+3/+2) may not lie in the gap at all, given the error of the correction for the cell's size.", "At a charge of +3 it has moved so far that it is really an interstitial beside a vacancy. Only the nearest neighbours are listed, so longer bonds may be left out.", "The level (0/−1) lies so near the conduction-band bottom that the charge −1 may not be stable. HSE06 often makes so wide a gap too narrow, by a few tenths of an eV or, in the widest, by over 2 eV, so levels may lie further from one edge or both than is given, and one just inside the true gap may be missed.", "The remaining notes are on the crystal's structure and ground state.", "Another structure of this formula, one from Alexandria in space group P3m1, lies 6 meV per atom below the crystal."]}, "run_times": {"this_property": ["Our DFT code, r²SCAN single point (10 atoms, 49 k-points): 7 s on 4 vCPUs (AMD EPYC).", "Our DFT code, HSE06 single point (10 atoms, 25 k-points): 17 s on 16 vCPUs (AMD EPYC).", "Our DFT code, r²SCAN single point with band energies (10 atoms, 81 k-points, bands at 4 k-points): 8 s on 4 vCPUs (AMD EPYC).", "Our DFT code, r²SCAN DFPT Γ-point phonons, permittivity and Born charges with their ground state (10 atoms, 49 k-points, further k-points of its own for the field's response): 24 s on 16 vCPUs (AMD EPYC).", "pydefect, finite-size charge corrections, 40 runs: 2 to 4 s each on 4 vCPUs, summing to 1.7 min.", "Its runs, timed or not, include those on the perfect crystal, and the semilocal search for the defect's structures."]}}